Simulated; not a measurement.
{"formula": "Ag2MgSnSe4", "space_group": "I-4", "property": "large polarons", "method": {"name": "r²SCAN+rVV10, by Fröhlich's model and Feynman's solution of it, from the band masses, the Born charges and the vibrations at Γ, with the response to a field in r²SCAN", "program": "dft", "known_error": "In our tests on six simple semiconductors and halides, the electrons' coupling lay within 20% of the value that follows from measurements in five (listed by Devreese, arXiv:cond-mat/0004497) and was half of it in CuCl (whose measured phonon we took from memory), and holes, edges of d or f bands and compounds of Pb, Bi or Po weren't tested."}, "notes": ["Spin–orbit coupling is left out. Where the edge is made of the p, d or f levels of Sn or Se, it can change a mass severalfold, and the other values change with the mass.", "Masses are in electron masses, at the polar phonons' energy from each band edge, and α is the Fröhlich coupling. The model leaves out short-range forces, which can trap a carrier whatever its α.", "The remaining notes are on the crystal's structure and ground state.", "r²SCAN+rVV10 puts Cu's and Ag's filled d levels too high, so such a compound's gap is typically 0.6 to 1.1 eV too narrow, and can close."], "caution": "Some of these results are doubtful; see the notes after them.", "values": {"electron_frohlich_coupling": null, "electron_polaron_binding_meV": null, "electron_polaron_mass_m_e": null, "hole_frohlich_coupling": null, "hole_polaron_binding_meV": null, "hole_polaron_mass_m_e": null, "mean_longitudinal_polar_phonon_meV": null}, "structure": {"cell": {"a": 6.074, "c": 11.695}, "sites": [["Ag", "2a", 0, 0, 0], ["Ag", "2c", 0, 0.5, 0.25], ["Mg", "2b", 0, 0, 0.5], ["Sn", "2d", 0, 0.5, 0.75], ["Se", "8g", 0.2378, 0.2527, 0.6245]], "relaxed_in": "r²SCAN+rVV10", "starting_structure": "a calculated one from the Alexandria database"}, "ground_state": {"method": "r²SCAN+rVV10", "program": "dft", "energy_above_hull_meV_per_atom": 19, "magnetic_order": "none"}, "notes_on_the_results": {"notes": ["A polar vibration is so soft that the coupling depends on small errors in the forces. The lowest polar one lies at 18 cm⁻¹, and its kinetic energy is 65% Ag and 32% Se.", "ε∞ is 7.35 and ε₀ is 9.82, and 1/ε∞ − 1/ε₀, as a mean over directions, is 0.0342. The longitudinal polar modes that screen most lie between 9 and 37 meV. One mean stands for them only roughly. Of all this, only ε∞ counts as a value.", "Electrons, at Γ: the conductivity mass is 0.12, and α uses ⟨√m⟩² = 0.12. Summed over the polar modes, α is 0.31, and with a mean phonon of 23 meV the length √(ħ/2mω) is 37.9 Å. The polaron is bound by 6.9 meV, and its mass is 0.12. None of these numbers for the electrons counts as a value, since they rest on that soft vibration.", "Holes, at Γ: the conductivity mass is 0.36, and α uses ⟨√m⟩² = 0.48. Summed over the polar modes, α is 0.63, and with a mean phonon of 22 meV the length √(ħ/2mω) is 18.9 Å. The polaron is bound by 14.0 meV, and its mass is 0.42. With the band's anisotropy, the coupling is taken to add to the polaron's mass as α = 0.92 would in a round band. By direction and band, the masses run from about 0.12 to 1.1 or more, so one mass stands for them only roughly. None of these numbers for the holes counts as a value, since they rest on that soft vibration.", "The lowest vibration at Γ, at 18 cm⁻¹, is too near zero to tell whether the crystal would distort.", "With so narrow a calculated gap, ε∞ and a light band's mass can be far off, and the polarons' values with them."]}, "run_times": {"this_property": ["r²SCAN+rVV10 finite-difference Γ-point phonons with their ground state (8 atoms, 200 k-points): 5.6 min on 16 vCPUs (Intel Xeon).", "r²SCAN DFPT permittivity and Born charges with their ground state (8 atoms, 200 k-points, 800-point k-mesh for the field's response in a reduced basis): 8.0 min on 16 vCPUs (AMD EPYC).", "r²SCAN DFPT permittivity and Born charges with their ground state (8 atoms, 800 k-points, 2,560-point k-mesh for the field's response in a reduced basis): 9.8 min on 32 vCPUs (AMD EPYC).", "r²SCAN+rVV10 single point with band energies (8 atoms, 5×5×5 k-mesh, bands at 49 k-points): 49 s on 4 vCPUs (Intel Xeon).", "Together these used 8.9 vCPU-hours."]}}